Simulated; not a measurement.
{"formula": "LiGaAs2O7", "space_group": "C2", "property": "spontaneous polarisation and its reversal", "method": {"name": "r²SCAN, by the Berry phase along a path from a relaxed non-polar structure, at 0 K", "program": "The DFT code, with our own scripts for that structure, the path, the branch and the barrier", "known_error": "No measurement tests this route's polarisation, but those of 22 ferroelectric phases were typically 28% from the measured ones in our tests."}, "notes": ["The polarisation by this route is the change from the reference, a non-polar structure halfway to the reversed crystal, on the one branch that the Berry phase follows over 7 points of a path from there to the crystal, which are interpolated and not relaxed. It is the charge that this route carries, and one that moves other atoms, or turns whole molecules, can give another size or the opposite sign.", "The reference was relaxed with its symmetry held, and is given with its own axes, origin and order of sites.", "The shifts of the crystal's sites run from the reference to the crystal, and are measured from the mean of the O atoms.", "The ideal field comes from the path's steepest slope of the energy against the polarisation, with the whole crystal turning over at once. Real crystals switch at far lower fields, by moving the walls between domains, if they don't break down first.", "Of five far references that were found, DFT was given only the two that a learned potential, PET-OMat, chose after relaxing each itself. No value here is the potential's.", "References were sought only in the crystal's primitive cell. An antipolar order that needs a larger cell wasn't tried, and could lie far lower, even below the crystal.", "The remaining notes are on the crystal's structure and ground state.", "The gap in r²SCAN is typically 20 to 30% too narrow, by our tests."], "caution": "Some of these results are doubtful; see the notes after them.", "structure": {"cell": {"a": 6.654, "b": 8.191, "c": 4.703, "beta": 104.17}, "sites": [["Li", "2a", 0, 0, 0], ["Ga", "2a", 0, 0.3752, 0], ["As", "4c", 0.2151, 0.7152, 0.4065], ["O", "2b", 0, 0.8014, 0.5], ["O", "4c", 0.1067, 0.1946, 0.2736], ["O", "4c", 0.1631, 0.5308, 0.2633], ["O", "4c", 0.25, 0.3578, 0.8336]], "relaxed_in": "r²SCAN", "starting_structure": "a calculated one from the Materials Project"}, "values": {"spontaneous_polarisation_μC_per_cm2": null, "switching_barrier_upper_bound_meV_per_atom": 719, "polar_well_depth_upper_bound_meV_per_atom": null, "ideal_switching_field_upper_bound_MV_per_cm": 407, "polarisation_by_this_route_μC_per_cm2": 142, "its_components_along_the_axes_μC_per_cm2": {"b": 142}, "quanta_between_branches_μC_per_cm2": {"b": 106}, "shifts_along_the_polarisation_Å": {"Li": 1.21, "Ga": 0.19, "As": 0.92, "O1": -0.42, "O2": 0.5, "O3": -0.33, "O4": 0.04}, "reference_band_gap_eV": 0.9, "reference_energy_above_the_crystal_meV_per_atom": 498, "reference_structure": {"space_group": "C2/m", "cell": {"a": 7.256, "b": 6.133, "c": 5.145, "beta": 99.79}, "sites": [["Li", "2a", 0, 0, 0], ["Ga", "2b", 0, 0.5, 0], ["As", "4f", 0.25, 0.25, 0.5], ["O", "2c", 0, 0, 0.5], ["O", "4i", 0.3445, 0, 0.3765], ["O", "8j", 0.1446, 0.281, 0.1788]]}}, "ground_state": {"method": "r²SCAN", "program": "dft", "energy_above_hull_meV_per_atom": 0, "magnetic_order": "none"}, "notes_on_the_results": {"notes": ["The polarisation is given as this route's and not as the crystal's, since the route breaks covalent bonds of O, and so doesn't show that a field could reverse the crystal.", "The path has a hump, 44% of the way from the crystal to the reference. It may be far smaller or absent on a better path, and another route could be easier. Without the hump, the barrier would be the reference's own height.", "The path has a gap at every point that was calculated.", "The reference lies so high that it says little of how firmly the crystal is polar, and no depth is given for the polar well.", "The search went on to far references, which take a large shear, or a shift of over 1.2 Å for some atom or 0.56 Å as a root mean square. Their paths' values are printed only for comparison, since a real crystal may well not switch by so long a route.", "A far one, in space group C222, lies 390 meV per atom above the crystal. Its unrelaxed path's barrier is 390 meV per atom, and it carries 16.9 μC/cm².", "A far one, in space group C2/m, lies 190 meV per atom above the crystal. Its unrelaxed path's barrier is 639 meV per atom, and it carries 122 μC/cm²."]}, "run_times": {"this_property": ["r²SCAN relaxation, 5 runs (11 atoms): from 10 s (96 k-points, 2 steps) to 43 s (80 k-points, 11 steps) on 4 vCPUs, summing to 1.7 min.", "r²SCAN relaxation, 4 runs (11 atoms): from 8 s (336 k-points, 2 steps) to 23 s (180 k-points, 6 steps) on 16 vCPUs (Intel Xeon), summing to 47 s.", "r²SCAN single point with band energies, 2 runs (11 atoms): 5 s (75 k-points, bands at 149 k-points) and 16 s (216 k-points, bands at 348 k-points) on 16 vCPUs.", "r²SCAN single point with band energies, 4 runs (11 atoms): from 6 s (96 k-points, bands at 4 k-points) to 20 s (96 k-points, bands at 102 k-points) on 4 vCPUs, summing to 45 s.", "r²SCAN single point with Berry-phase polarisation, 7 runs (11 atoms, 9×9×9 k-mesh): 9 to 25 s each on 16 vCPUs, summing to 1.7 min.", "r²SCAN single point with Berry-phase polarisation, 21 runs (11 atoms): from 7 s (150 k-points) to 45 s (7×7×7 k-mesh) on 4 vCPUs, summing to 5.2 min.", "The learned potential PET-OMat, screening of polarisation-switching paths (11 atoms, 5 paths): 19 s on 4 vCPUs (Intel Xeon).", "Together these used 77 vCPU-minutes."]}}